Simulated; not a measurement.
{"formula": "Bi2MnScO6", "space_group": "C2/c", "property": "altermagnetism and spin splitting", "method": {"name": "r²SCAN+U (U = 1.7 eV on Mn)", "program": "dft", "known_error": "Its classing of a given order agreed with a second analysis for all 137 antiferromagnets in our tests, so it is as sure as the calculated order and structure."}, "notes": ["These values belong to the calculated collinear order, which may well not be the real one, and another order would have others.", "In the calculated order, spins are opposed in half of the Mn–Mn pairs at 5.61 Å and in half at 5.71 Å. The real crystal's pattern can be another.", "The values leave out spin–orbit coupling.", "The remaining notes are on the crystal's structure and ground state.", "In our tests on oxides, the gap in r²SCAN with a U missed measured ones by 0.5 eV on average, and was about as often too wide as too narrow.", "r²SCAN+U can choose the wrong magnetic order, or give one to a crystal that really has none."], "caution": "The crystal's structure or ground state is in some doubt; see the notes after the results.", "structure": {"cell": {"a": 9.613, "b": 5.8, "c": 9.829, "beta": 107.38}, "sites": [["Bi", "8f", 0.1349, 0.213, 0.6241], ["Mn", "4c", 0.25, 0.25, 0], ["Sc", "4e", 0, 0.2213, 0.25], ["O", "8f", 0.094, 0.1651, 0.0846], ["O", "8f", 0.1516, 0.065, 0.8379], ["O", "8f", 0.1565, 0.4241, 0.3792]], "relaxed_in": "r²SCAN+U (U = 1.7 eV on Mn)", "starting_structure": "a calculated one from the Materials Project"}, "values": {"is_altermagnet": false, "largest_spin_moment_within_a_sphere_μB": 3.34, "best_other_order_less_best_altermagnet_meV_per_magnetic_atom": -3.2}, "ground_state": {"method": "r²SCAN+U", "program": "dft", "energy_above_hull_meV_per_atom": 33, "magnetic_order": "antiferromagnetic", "kind_of_order_is_decided_in_this_method": false}, "notes_on_the_results": {"notes": ["It isn't an altermagnet, since a translation takes one spin's atoms to the other's, which makes the two spins' bands the same at every k-point. Of the orders that were searched, the best altermagnet lies 3.2 meV per Mn higher. That compares the best order of each sort on the structure and k-points of the search's rougher runs, and so leaves out what each gains by relaxing.", "The remaining notes are on the crystal's structure and ground state.", "The magnetic order is undecided, since the lowest states are too close to rank with confidence.", "The gap depends on the order: in r²SCAN+U and on the same k-points, another state, with a net moment of 4.0 μB per formula unit, has a gap that is 0.12 eV narrower."]}}